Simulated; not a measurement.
{"formula": "RbUO3I", "space_group": "P2_1/m", "property": "band gap", "method": {"name": "HSE06, without phonons or spin–orbit coupling, but for the values that name the coupling", "program": "dft", "known_error": "In our three tests on gaps that end in an empty f level, HSE06 without spin–orbit coupling lay 0 to 1.1 eV above the measured optical gap."}, "notes": ["The change that spin–orbit coupling makes to the gap is from HSE06 made self-consistent with it."], "values": {"band_gap_eV": 2.64, "gap_type": "direct", "valence_top_at": "Γ", "conduction_bottom_at": "Γ", "least_direct_gap_eV": 2.64, "band_gap_with_spin_orbit_eV": 2.12, "least_direct_gap_with_spin_orbit_eV": 2.12}, "structure": {"cell": {"a": 7.263, "b": 4.215, "c": 9.331, "beta": 102.5}, "sites": [["Rb", "2e", 0.1204, 0.25, 0.219], ["U", "2e", 0.4026, 0.25, 0.841], ["O", "2e", 0.1668, 0.25, 0.8816], ["O", "2e", 0.545, 0.25, 0.0807], ["O", "2e", 0.6316, 0.25, 0.793], ["I", "2e", 0.7401, 0.25, 0.4294]], "relaxed_in": "r²SCAN+rVV10", "starting_structure": "a calculated one, made by putting other elements into a structure from the Materials Project or the Crystallography Open Database and relaxing it with the learned potential PET-OMat"}, "ground_state": {"method": "r²SCAN+rVV10", "program": "dft", "energy_above_hull_meV_per_atom": 0, "band_gap_eV": 1.55, "band_gap_with_spin_orbit_eV": 1.12, "magnetic_order": "none"}, "run_times": {"this_property": ["HSE06 single point with band energies (12 atoms, 36 k-points, bands at 4 k-points): 2.5 min on 16 vCPUs (Intel Xeon).", "HSE06 single point (12 atoms, 18 k-points): 28 s on 16 vCPUs (Intel Xeon).", "HSE06+SOC single point (12 atoms, 18 k-points): 5.0 min on 16 vCPUs (Intel Xeon).", "Together these used 2.1 vCPU-hours."]}}